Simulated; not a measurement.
{"formula": "Ti2Co3Ge2", "space_group": "R3m", "property": "orbital make-up of the electronic states", "method": {"name": "r²SCAN, with Löwdin's projections of the states", "program": "our DFT code", "known_error": "In our tests on 61 crystals, our DFT code and VASP agreed within 0.05 eV on a centre and 1 point on a share nine times in ten, but another choice of orbitals often changes a share by 10 to 60% of itself, and typically moves a centre by 0.1 eV, or by 0.3 for an early metal's d and 0.7 for a metal's p."}, "notes": ["Our DFT code projects the states on free atoms' orbitals, made orthogonal by Löwdin's method, and our own script averages over energy, so counts and shares are approximate.", "A shell's centre is the mean energy of the middle 80% of its filled states, over all its element's atoms, and its marks are the means around their 10% and 90% points. Its count includes its share of the bonds, so a formally empty shell has one too.", "Energies are from the Fermi level, and states are counted down to −12 eV, or −17 for Ti 3d, Ge 4s and Ge 4p. A shell may have gaps between its marks, so its centre is a mean and needn't be a level. Weight in a distant band can pull a mark far out, and the centre too.", "Densities of states are of both spins, and are converged to about 5%, except beside narrow peaks and in dips. Those at the Fermi level are averaged over about 0.1 eV, so beside a steep edge they take in its tail.", "The rest of the states lies in shells that aren't named, such as most elements' outer s, or in no orbital, as between the atoms. Most metals' empty p shells aren't projected on, so their neighbours' counts and shares take in part of that weight.", "The remaining notes are on the crystal's structure and ground state.", "r²SCAN puts the magnetic metals Cr, Fe and Co too low in energy beside many of their compounds, so one that has been made can seem unstable, most of all where that element is among its competing phases.", "r²SCAN can give a metal moments that are too large, or that the real one lacks, and can choose the wrong order."], "structure": {"cell": {"a": 4.026, "c": 19.64}, "sites": [["Ti", "3a", 0, 0, 0], ["Ti", "3a", 0, 0, 0.4886], ["Co", "3a", 0, 0, 0.122], ["Co", "3a", 0, 0, 0.6168], ["Co", "3a", 0, 0, 0.8714], ["Ge", "3a", 0, 0, 0.249], ["Ge", "3a", 0, 0, 0.7421]], "relaxed_in": "r²SCAN", "starting_structure": "a guess, made by putting other elements into another crystal's structure, and relaxing or resizing it with learned potentials"}, "values": {"filled_shells": {"Ti 3d": {"electrons_per_atom": 2.9, "centre_eV": -2.33, "lower_mark_eV": -5.4, "upper_mark_eV": -0.7}, "Co 3d": {"electrons_per_atom": 8.0, "centre_eV": -2.09, "lower_mark_eV": -3.9, "upper_mark_eV": -0.9}, "Ge 4s": {"electrons_per_atom": 1.4, "centre_eV": -9.66, "lower_mark_eV": -10.8, "upper_mark_eV": -5.9}, "Ge 4p": {"electrons_per_atom": 3.3, "centre_eV": -3.86, "lower_mark_eV": -5.9, "upper_mark_eV": -1.2}}, "states_at_the_fermi_level_per_eV_per_atom": 0.52, "mean_states_per_eV_per_atom_in_ranges_from_the_fermi_level": {"−1.5 to 0 eV": 0.93, "−0.3 to 0 eV": 0.5, "0 to 0.3 eV": 0.39, "0 to 1.5 eV": 0.53}, "shares_at_the_fermi_level_percent": {"Co 3d": 53, "Ti 3d": 26, "Ge 4p": 16, "Ge 4s": 1, "the rest": 4}, "states_at_the_fermi_level_per_eV_per_atom_of_its_element": {"Ti 3d": 0.48, "Co 3d": 0.65, "Ge 4s": 0.013, "Ge 4p": 0.29}}, "ground_state": {"method": "r²SCAN", "program": "our DFT code", "energy_above_hull_meV_per_atom": 15, "magnetic_order": "ferromagnetic"}, "notes_on_the_results": {"notes": ["Within 1.5 eV of the Fermi level the density of states, per eV and atom and averaged over about 0.1 eV, is highest (2.22) at the lower end of that range. Within 1.5 eV of the Fermi level it is lowest (0.034) at +0.55 eV."]}, "run_times": {"this_property": ["Our DFT code, r²SCAN single point with density of states (7 atoms, 10×10×10 k-mesh, 19×19×19 k-mesh for the density of states, spin-polarised): 1.7 min on 16 vCPUs (AMD EPYC)."]}}